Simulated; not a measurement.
{"formula": "BaSi3", "space_group": "P6_3/mmc", "property": "relaxed structure and formation energy", "method": {"name": "r²SCAN", "program": "dft", "known_error": "On alloys and other crystals with few anions or none in our tests, it missed measured formation enthalpies by 0.05 eV per atom and volumes by 1.5% on average. Its competing phases and elements may have used any of our builds. Put on one zero, their energies agreed within 0.13 meV per atom in nine of ten, but about one magnetic run in fifty ended in another state."}, "notes": ["A learned potential took the relaxation's first steps, and DFT finished it. No distortion of lower symmetry was looked for, except any that an order of spins or orbitals brings, so the crystal may be unstable against one.", "The hull is built from a list of measured and predicted phases of these elements, in the same method. Most of those were relaxed by a learned potential and then loosely by DFT, which in a few left the potential's cell as it was.", "The states at the Fermi level are averaged over about 0.1 eV.", "The formation energy is relative to bcc Ba and diamond Si.", "Our list of phases has no other structure of this formula, so none was compared."], "structure": {"cell": {"a": 6.881, "c": 4.573}, "sites": [["Ba", "2c", "1/3", "2/3", 0.25], ["Si", "6h", 0.8806, 0.7612, 0.25]], "relaxed_in": "r²SCAN", "before_relaxation": {"source": "a calculated one from the Alexandria database", "space_group": "P6_3/mmc", "cell": {"a": 6.788, "c": 4.794}, "sites": [["Ba", "2c", "1/3", "2/3", 0.25], ["Si", "6h", 0.8799, 0.7598, 0.25]]}}, "values": {"formation_energy_eV_per_atom": -0.226, "energy_above_hull_meV_per_atom": 116, "cohesive_energy_eV_per_atom": 4.24, "band_gap_eV": 0.0, "states_at_fermi_level_per_eV_per_atom": 0.34, "unenhanced_sommerfeld_coefficient_mJ_per_K2_per_mol_of_atoms": 0.8, "density_g_per_cm3": 3.92, "volume_Å3_per_atom": 23.44, "magnetic_order": "none", "dimensions_of_bonding": 3, "is_polar": false, "nearest_neighbours_Å": {"Si–Si": 2.46, "Ba–Si": 3.43}, "neighbours": {"Ba": "12 Si (6 at 3.43 and 6 at 3.49 Å)", "Si": "6 Si (2 at 2.46 and 4 at 2.69 Å) and 4 Ba (2 at 3.43 and 2 at 3.49 Å)"}, "lowest_mixture_of_other_formulas": [{"formula": "BaSi2", "space_group": "Pnma", "share_of_atoms": 0.75, "formation_energy_eV_per_atom": -0.456, "structure_is_from": "the Materials Project"}, {"formula": "Si", "share_of_atoms": 0.25}], "energy_above_that_mixture_meV_per_atom": 116}, "notes_on_the_results": {"notes": ["No moments survive from a start with parallel spins."]}, "run_times": {"relaxation_and_ground_state": ["The learned potential PET-MAD, first guess at the structure, which DFT may not use (8 atoms): 11 s on 4 vCPUs (AMD EPYC).", "r²SCAN single point, 4 runs (8 atoms): from 7 s (200 k-points, light settings) to 12 s (80 k-points, spin-polarised) on 4 vCPUs (Intel Xeon), summing to 41 s.", "r²SCAN relaxation (8 atoms, 288 k-points, 6 steps): 16 s on 4 vCPUs (Intel Xeon).", "r²SCAN relaxation (8 atoms, 704 k-points, 8 steps): 11 s on 16 vCPUs (Intel Xeon).", "r²SCAN single point with band energies (8 atoms, 324 k-points, bands at 120 k-points): 15 s on 4 vCPUs (Intel Xeon).", "Together these used 8.5 vCPU-minutes."]}}